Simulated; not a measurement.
{"step": "Si(CH3)3(OC(CH3)(CHC(CH3)(O)))* → acac* + Si(CH3)3*", "abbreviations": {"acac": "acetylacetonate, C5H7O2"}, "face": "Mo(110)", "about": "Part of a network of reactions for the thermal atomic layer deposition of Mo on itself. The slab was cut from the crystal at rev-vdW-DF2's lattice (a = 3.149 Å), and is 6.7 Å thick, with its lowest 50% of atoms held. In rev-vdW-DF2's tests of this slab with Cl, CO and an adatom, a finer k-mesh than the energies' moved an energy of adsorption by up to 0.03 eV (1.5%), a wider cell (where the site was the same) by 0.02 eV (0.8%), and more held layers by 0.02 eV (0.9%), where the percentages are of those energies' mean size. ", "method": "Plane-wave PAW DFT in our DFT code. rev-vdW-DF2 made the structures and vibrations, from starts that learned potentials proposed, and r²SCAN+rVV10, optB88-vdW and RPBE are single points on those structures. optB88-vdW is close kin to rev-vdW-DF2, so their agreement shows little, and RPBE has no dispersion, so it binds large fragments too weakly. A star marks what is adsorbed. Each fragment is alone in its cell on a clean face, where a film that grows is crowded and rough. Energies are electronic, with no zero-point energy unless they say so. The slab is Mo100, with its lowest 50 atoms held, in a cell of 1.75 nm² by 25 Å, with a dipole correction. Its k-mesh is 2×2 shifted for structures and 3×3 for energies, which are extrapolated from a Gaussian smearing of 0.2 eV. Each energy had a search for lower electronic states. rev-vdW-DF2's also tested for a magnet, and the other methods have spin only where it found one. Wavenumbers are with the slab held still, so by the reduced mass the stretch of a bond to one of its atoms is too low, by up to about half where that atom is much the lighter. Reactants and products are each at their lowest found, and apart, from runs that aren't among those timed here. For a metal complex that any cycle doses, a whole silane, H2, O2, O3 and N2O, that is only among the forms in which it lands from the gas. Free molecules and solids were relaxed in rev-vdW-DF2 too, in cells and meshes of their own, and each method has one cutoff for them and the slab. Atoms count as bonded within 1.22 times the sum of their covalent radii plus 0.1 Å, and hollows of different stacking aren't told apart.", "search": "The learned potential PET-MAD began 18 scans and 40 guesses with the bonds half made, and refined the lowest, which it also tried at 24 other places. Another learned potential climbed from 32 copies of the lowest tops. DFT tried 3 of the lowest paths, and a lower one may exist. Moves between sites and conformers are taken to be faster than the step. One calculator jumped between all these structures, which is the likely cause of any warning on its trajectory's energy.", "known_errors": ["Against 15 barriers of small molecules on Ru, Rh, Ir and NiAl, derived from measurements (three are those of functionals that match molecular beams, one of them RPBE), the mean absolute error was 0.41 eV (46% of the mean size) in rev-vdW-DF2, 0.50 (55%) in r²SCAN+rVV10, 0.35 (39%) in optB88-vdW and 0.16 (18%) in RPBE. On average rev-vdW-DF2 put the 7 from the gas 0.56 eV (77%) too low, the 5 splittings on the surface 0.29 eV (31%) too low and the 3 recombinations 0.28 eV (22%) too high. In rev-vdW-DF2, 29 differences between them of over 0.2 eV (0.87 on average) were 58% off, and 86% had the right sign. So rev-vdW-DF2 missed our pass mark (0.2 eV and 25%, with differences under 50% off and 85% right in sign). RPBE met it. Trends between faces are barely tested. No measured case had a halogen, a precursor or a large ligand, or was on Mo or a silicide.", "A random 162 steps were searched again on PET-MAD alone, about three times as hard and from another seed. In rev-vdW-DF2 its top was over 0.1 eV lower (about 14% of a typical barrier) in 24, and that much higher in 11. Only 10 of the lower ones were converged saddles that lead to the products, and those were at most 0.5 eV lower.", "As a test of the program alone, VASP made r²SCAN+rVV10 single points on the same structures for 1099 steps of smaller fragments without spin. Its barriers differed from our DFT code's by a mean 0.004 eV (0.6% of their mean size), and by at most 0.03."], "outcome": "The top is a saddle that was converged on DFT's forces, with a negative curvature along its mode. DFT relaxations from its two sides gave the structures before and after it. Those could stop at 0.05 eV/Å, so either may be a shelf and no true minimum.", "top_above_the_reactants_eV": {"rev-vdW-DF2": 0.63, "r²SCAN+rVV10": 0.69, "optB88-vdW": 0.71, "RPBE": 0.85, "range": "0.22 eV, 31% of their mean size (0.08 eV without RPBE)"}, "top_above_the_free_molecule_eV": {"rev-vdW-DF2": -2.74, "r²SCAN+rVV10": -3.07, "optB88-vdW": -2.69, "RPBE": 0.13, "range": "3.20 eV, 148% of their mean size (0.38 eV without RPBE)", "signs": "differ, but only by RPBE's"}, "reaction_energy_eV": {"rev-vdW-DF2": -0.63, "r²SCAN+rVV10": -0.7, "optB88-vdW": -0.47, "RPBE": -0.65, "range": "0.23 eV, 38% of their mean size (0.23 eV without RPBE)", "signs": "agree"}, "rates": {"about": "By transition-state theory, at kT/h over the highest in free energy of the top and the two sides, with no tunnelling, diffusion or count of equivalent paths. Where two fragments meet, a constant is per site, and is to be multiplied by both coverages. The adsorbate's atoms vibrate harmonically on a rigid slab, with imaginary modes and those under 50 cm⁻¹ raised to that, which understates the entropy of what is loosely bound.", "°C": [200, 300, 400], "forward": {"rev-vdW-DF2_zero_point_change_to_the_top_eV": -0.02, "rev-vdW-DF2_prefactor_over_the_top_at_300_°C_per_s": "7.9e+11", "log10_rate_constant_per_s": {"rev-vdW-DF2": [5.4, 6.6, 7.4], "r²SCAN+rVV10": [4.8, 6.1, 6.9], "optB88-vdW": [4.6, 5.8, 6.7], "RPBE": [3.1, 4.6, 5.7], "range": [2.3, 2.0, 1.7], "range_without_RPBE": [0.8, 0.8, 0.7]}}, "backward": {"rev-vdW-DF2_zero_point_change_to_the_top_eV": 0.03, "rev-vdW-DF2_prefactor_over_the_top_at_300_°C_per_s": "1.3e+12", "log10_rate_constant_per_s": {"rev-vdW-DF2": [-1.6, 0.8, 2.5], "r²SCAN+rVV10": [-3.0, -0.4, 1.5], "optB88-vdW": [-0.7, 1.5, 3.1], "RPBE": [-4.1, -1.3, 0.7], "range": [3.4, 2.8, 2.4], "range_without_RPBE": [2.3, 1.9, 1.6]}}, "from_the_gas": {"about": "Of an ideal gas that is trapped at every collision, and then either leaves or takes this step, on 15 sites a nm².", "collisions_per_site_and_s_at_10_Pa": [6200.0, 5600.0, 5200.0], "log10_chance_per_collision": {"rev-vdW-DF2": [0.0, 0.0, 0.0], "r²SCAN+rVV10": [0.0, 0.0, 0.0], "optB88-vdW": [0.0, 0.0, 0.0], "RPBE": [-10.3, -10.1, -9.9], "range": [10.3, 10.1, 9.9], "range_without_RPBE": [0.0, 0.0, 0.0]}}}, "in_rev-vdW-DF2": {"apart": {"Si(CH3)3(OC(CH3)(CHC(CH3)(O)))*": "C to 1 Mo (×2); O to 2 Mo; C to 2 Mo; O to 1 Mo", "acac*": "C to 1 Mo (×2); O to 2 Mo (×2); C to 2 Mo", "Si(CH3)3*": "C to 1 Mo (×2); H to 1 Mo (×2); Si to 3 Mo"}, "along_the_path": {"before": {"eV_against_the_top_on_the_structures_mesh": -0.56, "parting_O14–Si15_Å": 1.76, "bonded": "C to 1 Mo (×2); O to 2 Mo (×2); C to 2 Mo"}, "top": {"eV_against_the_top_on_the_structures_mesh": 0.0, "parting_O14–Si15_Å": 1.9, "bonded": "C to 1 Mo (×3); O to 2 Mo (×2); C to 2 Mo; Si to 2 Mo; H to 1 Mo"}, "after": {"eV_against_the_top_on_the_structures_mesh": -1.39, "parting_O14–Si15_Å": 3.92, "bonded": "C to 1 Mo (×4); O to 2 Mo (×2); C to 2 Mo; Si to 3 Mo; H to 1 Mo (×2)"}}, "at_the_top": {"bonds_to_the_slab_Å": {"C5–Mo(s)": [2.26], "O6–Mo(s)": [2.09, 2.17], "C7–Mo(s)": [2.5, 2.64], "C9–Mo(s)": [2.21], "O14–Mo(s)": [2.19, 2.26], "Si15–Mo(s)": [2.97, 3.19], "C24–Mo(s)": [2.65], "H26–Mo(s)": [2.12]}, "own_bonds_Å": {"C1–C5": 1.51, "C5–O6": 1.41, "C5–C7": 1.45, "C7–C9": 1.46, "C9–C10": 1.51, "C9–O14": 1.48, "O14–Si15": 1.9, "Si15–C16": 1.89, "Si15–C20": 1.89, "Si15–C24": 1.93}, "bader_charge_e": -1.49, "bader_charges_e": {"C1": 0.03, "C5": 0.28, "O6": -1.08, "C7": -0.2, "C9": 0.17, "C10": 0.03, "O14": -1.25, "Si15": 2.52, "C16": -0.71, "C20": -0.69, "C24": -0.74}, "work_function_eV": {"clean": 4.84, "with_it": 4.12}, "d_band_centre_of_the_bonded_atoms_when_clean_eV": -0.2, "largest_move_of_a_slab_atom_Å": 0.14, "wavenumbers_cm-1": "113i 64 87 97 108 115 146 160 175 183 188 201 212 230 234 244 257 266 285 294 309 358 375 390 440 474 504 546 569 608 628 656 680 684 707 749 785 797 806 830 833 895 981 1000 1012 1023 1099 1183 1221 1236 1240 1253 1288 1345 1350 1385 1387 1393 1395 1403 1408 1410 1417 1430 1431 2446 2885 2901 2919 2920 2936 2936 2969 2997 3007 3013 3014 3019 3022 3023 3044", "structure_Å": "C1 0.00 0.00 3.21; H2 -0.97 -0.48 3.42; H3 0.71 -0.78 2.90; H4 0.37 0.47 4.13; C5 -0.15 1.03 2.11; O6 1.09 1.54 1.66; C7 -1.21 2.01 2.23; H8 -2.07 1.63 2.80; C9 -1.23 3.46 2.11; C10 -2.05 4.23 3.11; H11 -2.24 5.27 2.76; H12 -1.56 4.29 4.09; H13 -3.03 3.75 3.23; O14 0.04 4.12 1.78; Si15 1.47 4.92 2.74; C16 0.56 6.41 3.48; H17 0.43 6.25 4.57; H18 1.15 7.33 3.34; H19 -0.43 6.58 3.04; C20 1.63 3.53 4.01; H21 2.15 3.92 4.89; H22 2.21 2.69 3.61; H23 0.65 3.15 4.32; C24 3.32 5.48 2.68; H25 3.98 4.63 2.90; H26 3.81 6.08 1.84; H27 3.36 6.23 3.49; Mo(s) -1.01 0.47 0.10; Mo(s) 1.84 0.44 0.04; Mo(s) 0.94 3.05 0.10; Mo(s) -1.99 3.01 0.08; Mo(s) -0.11 5.57 0.05; Mo(s) 2.66 5.63 0.11"}}, "notes": ["Si(CH3)3(OC(CH3)(CHC(CH3)(O)))* is taken as it lands from the gas, with no full bond from its Si to the slab. A form with one may be much lower, and may be the one in which it lands on another face.", "Whatever has over nine atoms other than H is in a wider cell than the rest. Each energy is taken against its own cell's clean slab."], "doubts": ["Some of these results are doubtful; see the notes after them."], "notes_on_the_results": {"doubts": ["On PET-MAD the molecule broke as it landed in 17 of 112 tries, so it probably also has a faster way to split than this one."]}, "run_times": ["a search for a fragment's poses with the learned potential PET-MAD (127 atoms): 1,344 s on 16 vCPUs (AMD EPYC).", "a search for a step's saddles with the learned potential PET-MAD (127 atoms): 2,848 s on 16 vCPUs (Intel Xeon).", "rev-vdW-DF2 search for a saddle and its ends in our DFT code, with the learned potential PET-MAD choosing the steps, 2 runs (127 atoms): 3,065 to 5,194 s each on 16 vCPUs (Intel Xeon).", "rev-vdW-DF2 relaxation of a slab in our DFT code (100 atoms): 112 s on 16 vCPUs (AMD EPYC).", "rev-vdW-DF2 single point on a slab in our DFT code, with a search for lower electronic states, 3 runs (100 to 127 atoms): 64 to 947 s each on 16 vCPUs (AMD EPYC).", "r²SCAN+rVV10 single point on a slab in our DFT code, with a search for lower electronic states, 2 runs (100 to 127 atoms): 253 to 336 s each on 16 vCPUs (AMD EPYC).", "optB88-vdW single point on a slab in our DFT code, with a search for lower electronic states, 2 runs (100 to 127 atoms): 78 to 118 s each on 16 vCPUs (AMD EPYC).", "RPBE single point on a slab in our DFT code, with a search for lower electronic states, 2 runs (100 to 127 atoms): 63 to 173 s each on 16 vCPUs (AMD EPYC, Intel Xeon).", "searches for saddles and their ends with a learned potential, and not DFT (127 atoms): 21 s on one shared H100.", "rev-vdW-DF2 force constants of an adsorbate by finite differences in our DFT code, 5 runs (127 atoms): 1,124 to 1,700 s each on 16 vCPUs (AMD EPYC, Intel Xeon)."]}